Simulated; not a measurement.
{"formula": "PuBr2Cl5", "space_group": "C2/m", "property": "band gap", "method": {"name": "HSE06, without phonons or spin–orbit coupling", "program": "dft", "known_error": "We have no test on such magnets, and in our tests on four magnetic dioxides of actinides HSE06 missed the measured gap by 0.3 eV on average."}, "notes": ["Whether the gap is direct is judged in the zone of the magnetic cell, which is twice as large as the crystal's primitive cell and folds its bands.", "Spin–orbit coupling, which is left out, splits a partly filled f shell, and may change this gap markedly.", "The remaining notes are on the crystal's structure and ground state.", "A partly filled 5f shell has several states in r²SCAN, and a calculation can end in one that is up to 0.1 eV per atom above the lowest, with another gap and another ranking of the magnetic orders. An order of the 5f electrons can distort a crystal far more here than it really does: in our tests it strained a cubic one by 3.5%.", "r²SCAN puts the filled 5f levels of plutonium too high and the empty ones too low, so the real gap may be much wider than r²SCAN's, as it was by 1.5 to 2 eV in our tests of three dioxides.", "r²SCAN+rVV10 can choose the wrong magnetic order, or give one to a crystal that really has none."], "caution": "The crystal's structure or ground state is in some doubt; see the notes after the results.", "structure": {"cell": {"a": 11.388, "b": 9.698, "c": 5.302, "beta": 115.39}, "sites": [["Pu", "2a", 0, 0, 0], ["Br", "4i", 0.4683, 0, 0.6808], ["Cl", "2c", 0, 0, 0.5], ["Cl", "8j", 0.1687, 0.1791, 0.1645]], "relaxed_in": "r²SCAN+rVV10", "starting_structure": "a calculated one from the Alexandria database"}, "values": {"band_gap_eV": 1.06, "gap_type": "indirect, but nearly direct", "least_direct_gap_eV": 1.07, "band_gap_with_spin_orbit_eV": null}, "ground_state": {"method": "r²SCAN+rVV10", "program": "dft", "energy_above_hull_meV_per_atom": 157, "band_gap_eV": 0.32, "band_gap_with_spin_orbit_eV": 0.27, "magnetic_order": "antiferromagnetic"}, "notes_on_the_results": {"notes": ["HSE06 with spin–orbit coupling isn't set up here for magnets. The change that the coupling makes in r²SCAN+rVV10 would leave a gap of 1.02 eV, but what it does to this partly filled shell there needn't hold in HSE06.", "The remaining notes are on the crystal's structure and ground state.", "The crystal's relaxation began in space group I4/mmm with 8 atoms in the primitive cell, and didn't keep that symmetry.", "The ground state's moments on plutonium are the spins alone, without the orbital moments that spin–orbit coupling brings. The real moments on plutonium, and their order, may be quite different, or they may vanish.", "Against the structure on which the magnetic orders were first compared, the lowest one's relaxation strains the crystal by up to 4.7% and shifts atoms by up to 0.37 Å."]}, "run_times": {"this_property": ["HSE06 single point with band energies (16 atoms, 16 k-points, bands at 5 k-points, spin-polarised): 8.0 min on 16 vCPUs (Intel Xeon).", "HSE06 single point with band energies (16 atoms, 16 k-points, bands at 5 k-points, spin-polarised): 3.7 min on 32 vCPUs (Intel Xeon).", "PBEsol+U single point, 6 runs (16 atoms, 9 k-points, spin-polarised): 24 to 38 s each on 4 vCPUs (Intel Xeon), summing to 3.1 min.", "PBEsol+U search for the lowest filling of the orbitals (16 atoms, 9 k-points, spin-polarised, light settings): 2.4 min on 4 vCPUs (Intel Xeon).", "Together these used 4.5 vCPU-hours."]}}